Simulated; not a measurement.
{"formula": "Ni4IrPt3", "space_group": "C2/m", "property": "magnetic ground state among collinear orders", "method": {"name": "r²SCAN", "program": "dft", "known_error": "On metals of V to Ni other than oxides and halides in our tests, it told rightly whether a magnet has a net moment or is an antiferromagnet in 82 of 96, made strong magnets' net moments 14% too large on average, and gave moments to 13 of 22 that have no magnetic order. Its competing phases and elements may have used any of our builds. Put on one zero, their energies agreed within 0.13 meV per atom in nine of ten, but about one magnetic run in fifty ended in another state."}, "notes": ["The moments are spins alone, and a site's is that within a sphere whose radius is about 0.4 of its atom's shortest bond.", "A label such as Ni1 counts that element's sites, in the structure's order.", "The values with spin–orbit coupling rest on a further run, with no atom moved and the spins started along c. All the others leave it out.", "Moments that are too large can reverse the polarisation's sign, as they do in iron.", "In our tests r²SCAN made most magnetic metals' net moments too large, a few by over half. A weak moment can be several times too large, and even a large one may not be real.", "The magnetic orders were compared without spin–orbit coupling, which is strong on Ir, and can change which is lowest."], "caution": "Some of these results are doubtful; see the notes after them.", "values": {"magnetic_order": "ferromagnetic", "kind_of_order_is_decided_in_this_method": true, "net_moment_μB_per_formula_unit": 5.46, "magnetisation_T": 0.61, "site_moments_μB": {"Ni1": 0.92, "Ni2": 0.98, "Ir": 0.84, "Pt1": 0.36, "Pt2": 0.38}, "spin_polarisation_at_fermi_level_percent": -51, "with_spin_orbit": {"sizes_of_spin_moments_μB": {"Ni": 0.91, "Ir": 0.78, "Pt": 0.36}, "net_spin_moment_μB_per_formula_unit": 5.24}, "without_it_on_the_same_k_points": {"sizes_of_spin_moments_μB": {"Ni": 0.96, "Ir": 0.85, "Pt": 0.37}, "net_spin_moment_μB_per_formula_unit": 5.51}, "list_of_orders": [{"order": "parallel spins", "energy_meV_per_magnetic_atom": 0}, {"order": "spins opposed in all of the Ni1–Ni1 pairs at 2.67 Å and all at 3.57 Å (no moment on Ir and no moment on Pt)", "energy_meV_per_magnetic_atom": 15.9}, {"order": "spins opposed in none of the Ni1–Ni1 pairs at 2.67 Å and all at 3.57 Å (no moment on Ir and no moment on Pt)", "energy_meV_per_magnetic_atom": 31}]}, "structure": {"cell": {"a": 8.112, "b": 3.809, "c": 7.627, "beta": 118.05}, "sites": [["Ni", "4i", 0.2506, 0, 0.8779], ["Ni", "4i", 0.25, 0, 0.3723], ["Ir", "2a", 0, 0, 0], ["Pt", "2c", 0, 0, 0.5], ["Pt", "4i", 0.4984, 0, 0.7523]], "relaxed_in": "r²SCAN", "starting_structure": "a calculated one from the Alexandria database"}, "ground_state": {"method": "r²SCAN", "program": "dft", "energy_above_hull_meV_per_atom": 33}, "notes_on_the_results": {"notes": ["By their coarse meshes of k-points, the list's energies can be several meV off.", "The polarisation is averaged over about 0.1 eV, and is negative since it favours the minority spin.", "This is the lowest state found from 44 collinear starts. The list's distances and energies, per Ni or Ir atom, are from rougher runs with fewer k-points, on the structure relaxed from parallel spins. With the two compared states relaxed and with the full k-points, the best other state lies 15.6 meV per Ni or Ir atom higher. The list leaves out further states, from +51 up."]}}